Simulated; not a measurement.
{"formula": "K2Ca2NpO6", "space_group": "C2/m", "property": "electric field gradients and quadrupole couplings", "method": {"name": "r²SCAN+U (U = 1 eV on Np)", "program": "dft", "known_error": "In our tests on 74 crystals, none a known magnet or with a U, 83 quadrupole couplings lay typically 10% from the measured ones, but small ones can be far off, and in four salts with nearly degenerate d orbitals Fe's Mössbauer splittings were mostly 1.6 to 3 times too large."}, "notes": ["The gradients are for atoms at rest. Vzz is the tensor's principal value of largest size. A coupling is the size of eQVzz/h, for the isotope's tabulated quadrupole moment Q (Stone, IAEA, INDC(NDS)-0833, 2021). A site's number counts its element's sites in the structure's order.", "Spin–orbit coupling is left out, which can move the gradients at and beside Np. In our tests it moved some heavy elements' by next to nothing, and Bi's in Bi₂Se₃ by over half.", "The gradients are those of the magnetic state, whose order, uneven filling of the orbitals or slight distortion can give a site a gradient or an asymmetry that the structure's symmetry forbids. Where it makes a site's atoms differ, the largest is given. An NQR line leaves out the hyperfine field of that order, which would split it.", "The remaining notes are on the crystal's structure and ground state.", "The ground state's moments on neptunium are the spins alone, without the orbital moments that spin–orbit coupling brings. The real moments on neptunium, and their order, may be quite different, or they may vanish.", "With spin–orbit coupling a gap in r²SCAN+U is usually too narrow, so it needn't be nearer the real one than the gap without.", "r²SCAN+U can choose the wrong magnetic order, or give one to a crystal that really has none."], "caution": "The crystal's structure or ground state is in some doubt; see the notes after the results.", "values": {"sites": {"K": {"Vzz_1e21_V_per_m2": -3.16, "asymmetry": 0.34, "Vzz_axis": "at 47° to its shortest bond (to O)", "isotope": "39K", "quadrupole_coupling_size_MHz": 4.61, "highest_NQR_line_MHz": 2.35}, "Ca": {"Vzz_1e21_V_per_m2": 3.33, "asymmetry": 0.05, "isotope": "43Ca", "quadrupole_coupling_size_MHz": 3.29, "highest_NQR_line_MHz": 0.705}, "Np": {"Vzz_1e21_V_per_m2": null}, "O1": {"Vzz_1e21_V_per_m2": 2.29, "asymmetry": 0.22, "isotope": "17O", "quadrupole_coupling_size_MHz": 1.42, "highest_NQR_line_MHz": 0.421}, "O2": {"Vzz_1e21_V_per_m2": 2.52, "asymmetry": 0.23, "isotope": "17O", "quadrupole_coupling_size_MHz": 1.56, "highest_NQR_line_MHz": 0.464}}}, "structure": {"cell": {"a": 5.996, "b": 10.153, "c": 6.561, "beta": 108.52}, "sites": [["K", "4g", 0, 0.1748, 0], ["Ca", "4h", 0, 0.3362, 0.5], ["Np", "2c", 0, 0, 0.5], ["O", "4i", 0.2282, 0, 0.3212], ["O", "8j", 0.2063, 0.1525, 0.6774]], "relaxed_in": "r²SCAN+U (U = 1 eV on Np)", "starting_structure": "a calculated one from the Alexandria database"}, "ground_state": {"method": "r²SCAN+U", "program": "dft", "energy_above_hull_meV_per_atom": 22, "magnetic_order": "ferromagnetic", "kind_of_order_is_decided_in_this_method": false}, "notes_on_the_results": {"notes": ["In 10²¹ V/m², Vzz comes out as +36.7 (asymmetry 0.36) at Np. That isn't given as a value, since the f shell may be partly filled, and this calculation can't be relied on for which of its orbitals are filled.", "The remaining notes are on the crystal's structure and ground state.", "The magnetic order is undecided, since the lowest states are too close to rank with confidence.", "The electrons with a U may settle in several states, and this is the lowest that a search found in this cell."]}, "run_times": {"this_property": ["r²SCAN+U single point with electric field gradients (11 atoms, 240 k-points, spin-polarised): 33 s on 16 vCPUs (Intel Xeon)."]}}